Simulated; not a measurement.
{"subject": "Diffusion of Au along the Σ5 (310)[001] symmetric tilt boundary of Ir (fcc)", "series": ["Solutes and the host's own atoms diffusing along the Σ5 (310)[001] symmetric tilt boundary of Ir (fcc), in which the moving element changes", "Diffusion of Au along grain boundaries of Ir (fcc), in which the boundary changes", "Diffusion of Au along the Σ5 (310)[001] symmetric tilt boundary of metals, in which the host changes"], "method": "Plane-wave PAW r²SCAN, at a cutoff of 570 eV, with no spin–orbit coupling, zero-point energy, tunnelling or entropy. The periodic cell has 176 sites and one defect, 9.8 Å from its images. Its size is fixed, as are the atoms at its second boundary, 13.8 Å away. The perfect crystal's cell has 108 sites, and meshes that are about as dense. A learned potential proposed the defect's forms and the hops between them, some of several atoms at once, within about 4.5 Å of the boundary. An optimiser of ours then relaxed on r²SCAN's forces the forms that might be lowest, and the forms and saddles of the lowest routes, aiming at 0.03 eV/Å, on 4 k-points and with a Gaussian smearing of 0.25 eV. Those runs had no spin. It passed by those of the host's hops that the potential, corrected by the case's DFT results, put about 0.3 eV or more under their route's top. Hops in which atoms pass from site to site in a ring round the cell were left out. Each relaxed hop was traced from end to end, in steps that move no atom by more than about 1 Å, so a short one may have no points but its ends and its top. No frequencies were calculated. Each energy is a single point on 23 k-points, with a search for lower electronic states, extrapolated from a smearing of 0.15 eV. There the program solves a few k-points and interpolates to the rest, and the search's trials take a coarser mesh. The other methods are such single points on r²SCAN's deciding structures, on 23 k-points, scaled to their own volume of Ir: PBEsol (330 eV, lengths × 0.9959) and RPBE (330 eV, lengths × 1.011). Lengths, charges and moments are r²SCAN's. A route is a chain of hops that carries Au on without end, at least partly along the named direction, and its migration barrier is its highest point over that defect's lowest form. A guest and its vacancy or extra atom travel together, within about half the cell's width, so routes on which they part are left out. Each activation energy counts from the lowest state in its own cell, so where the boundary binds the mover it can have a higher one than the crystal and still carry more. An activation energy adds the cost of forming that defect from the lowest state of Au in the same cell, with the host's atoms taken from or given to the perfect crystal.", "known_errors": "In random cases without a gap, a second search, twice as hard and on another potential, changed the easiest direction's value by 0.03 eV on average (2% of the mean value), and by over 0.1 eV in 4 of 32, and the other direction's by 0.02 eV on average (1% of the mean value), and by over 0.1 eV in 3 of 32. In tests, mostly of metals' grain boundaries, a new search in a cell of about twice the area changed the easiest direction's value by 0.15 eV on average (8% of the mean value), and by over 0.1 eV in 7 of 12, and the other direction's by 0.13 eV on average (6% of the mean value), and by over 0.1 eV in 3 of 11. One ordered boundary or interface at 0 K isn't a real one, which is more disordered and has many routes.", "lab_check": "This sort missed its lab check, of activation energies in metals. Differences between guests in one metal were off by 0.41 eV, or 148% of their measured size. Differences between metals' self-diffusion were off by 0.50 eV, or 54% of their measured size. Most guests' measurements are of the triple product, which includes segregation, and were compared with the route's top over the guest in the perfect crystal. The median of three of our higher-energy boundaries stood for a polycrystal. Each was taken in its easiest direction, though a real polycrystal needs the harder ones too.", "clean_boundary": {"method": "r²SCAN", "crystal": "fcc", "sigma": 5, "disorientation_deg": 36.87, "energy_J_m2": 1.66, "excess_volume_A": 0.41, "work_of_separation_J_m2": 5.01, "roomiest_hole_radius_A": 2.13, "roomiest_hole_radius_in_the_bulk_A": 1.92, "repeat_in_coincidence_cells": 1, "found_by": "A search of 1,660 trials on interatomic potentials, ranked by the learned PET-MAD, varied the grains' slide, the boundary's number of atoms and its repeat, at the crystal's composition. r²SCAN relaxed the lowest candidates, and this is the lowest of those that ended soundly, or the simplest that ties with it."}, "in_the_perfect_crystal": [{"defect": "Au on a site", "searched": {"PET-MAD": {"starts": 5, "forms": 1}, "r²SCAN": {"forms": 1}}, "forms": [{"form": "A", "Au": {"neighbours_A": {"Ir": [2.76, 2.76, 2.76, 2.76, 2.76, 2.76, 2.76, 2.76, 2.76, 2.76, 2.76, 2.76]}, "next_atom_beyond_those_A": 3.83, "Voronoi_volume_A3": 14.9, "from_the_nearest_Ir_site_A": 0.0, "Bader_charge_e": -0.12}, "over_the_lowest_form_eV": {"r²SCAN": 0.0}}], "lowest_form_over_the_lowest_state_of_Au_here_eV": {"r²SCAN": 0.0, "PBEsol": 0.0, "RPBE": 0.0}}, {"defect": "Au in place of Ir, with one Ir vacancy", "searched": {"PET-MAD": {"starts": 20, "forms": 4, "paths": 8}, "r²SCAN": {"forms": 2, "paths": 2}}, "forms": [{"form": "A", "Au": {"neighbours_A": {"Ir": [2.7, 2.7, 2.71, 2.71, 2.75, 2.75, 2.81, 2.81, 2.81, 2.81, 2.89]}, "next_atom_beyond_those_A": 3.71, "Voronoi_volume_A3": 16.3, "from_the_nearest_Ir_site_A": 0.14, "Bader_charge_e": -0.12}, "emptiest_Ir_site_before_it_was_emptied": {"neighbours_A": {"Ir": [2.72, 2.72, 2.72, 2.72, 2.72, 2.72, 2.72, 2.72, 2.72, 2.72, 2.72, 2.72]}, "next_atom_beyond_those_A": 3.84, "Voronoi_volume_A3": 14.2}, "nearest_atom_to_that_site_now_A": 2.58, "Au_to_that_A": 2.58, "over_the_lowest_form_eV": {"r²SCAN": 0.0}}, {"form": "B", "Au": {"neighbours_A": {"Ir": [2.76, 2.76, 2.76, 2.76, 2.76, 2.76, 2.76, 2.77, 2.77, 2.77, 2.77, 2.78]}, "next_atom_beyond_those_A": 3.83, "Voronoi_volume_A3": 15.0, "from_the_nearest_Ir_site_A": 0.01, "Bader_charge_e": -0.13}, "emptiest_Ir_site_before_it_was_emptied": {"neighbours_A": {"Ir": [2.72, 2.72, 2.72, 2.72, 2.72, 2.72, 2.72, 2.72, 2.72, 2.72, 2.72, 2.72]}, "next_atom_beyond_those_A": 3.84, "Voronoi_volume_A3": 14.2}, "nearest_atom_to_that_site_now_A": 2.63, "Au_to_that_A": 4.7, "over_the_lowest_form_eV": {"r²SCAN": 0.26}}], "lowest_form_over_the_lowest_state_of_Au_here_eV": {"r²SCAN": 1.33, "PBEsol": 1.57, "RPBE": 1.25}, "main_hops": [{"hop": 1, "between_forms": ["A", "A"], "atoms_that_move_A": [["Au", 2.45]], "Au_at_the_top": {"neighbours_A": {"Ir": [2.52, 2.53, 2.53, 2.53, 3.0, 3.0, 3.0, 3.0]}, "next_atom_beyond_those_A": 3.58, "Voronoi_volume_A3": 18.4, "Bader_charge_e": -0.06}, "top_over_its_two_ends_eV": {"r²SCAN": [1.3, 1.3]}, "top_over_the_lowest_form_eV": {"r²SCAN": 1.3}}, {"hop": 2, "between_forms": ["A", "B"], "atoms_that_move_A": [["Ir", 2.6]], "Ir_at_the_top": {"neighbours_A": {"Ir": [2.48, 2.49, 2.49, 2.5, 2.9, 2.91, 2.92, 2.94]}, "next_atom_beyond_those_A": 3.48, "Voronoi_volume_A3": 17.8, "Bader_charge_e": 0.09}, "top_over_its_two_ends_eV": {"r²SCAN": [2.63, 2.37]}, "top_over_the_lowest_form_eV": {"r²SCAN": 2.63}}], "lowest_route_in_any_direction": {"hops_in_a_repeat": 7, "repeat_A": 2.72, "highest_hop": 2, "migration_barrier_eV": {"r²SCAN": 2.63, "PBEsol": 2.77, "RPBE": 2.47}}}, {"defect": "Au as an interstitial, or on a site beside an interstitial Ir atom", "not_calculated": "The learned potential put this defect's forms, and any routes that it found, over 1 eV above another's."}], "at_the_boundary": [{"defect": "Au on a site", "searched": {"PET-MAD": {"starts": 23, "forms": 7}, "r²SCAN": {"forms": 1}}, "forms": [{"form": "A", "Au": {"height_A": 0.9, "neighbours_A": {"Ir": [2.75, 2.75, 2.79, 2.8, 2.82, 2.82, 2.87, 2.87, 2.9, 2.94]}, "next_atom_beyond_those_A": 3.27, "Voronoi_volume_A3": 17.6, "from_the_nearest_Ir_site_A": 0.19, "Bader_charge_e": -0.06}, "over_the_lowest_form_eV": {"r²SCAN": 0.0}}], "lowest_form_over_the_lowest_state_of_Au_here_eV": {"r²SCAN": 0.0, "PBEsol": 0.0, "RPBE": 0.0}}, {"defect": "Au in place of Ir, with one Ir vacancy", "searched": {"PET-MAD": {"starts": 169, "forms": 190, "paths": 883}, "r²SCAN": {"forms": 13, "paths": 8, "further_tops_looked_at": 23}}, "forms": [{"form": "A", "Au": {"height_A": 0.9, "neighbours_A": {"Ir": [2.75, 2.75, 2.79, 2.82, 2.83, 2.87, 2.87, 2.88, 2.9, 2.96, 3.25]}, "next_atom_beyond_those_A": 3.49, "Voronoi_volume_A3": 17.7, "from_the_nearest_Ir_site_A": 0.19, "Bader_charge_e": -0.06}, "emptiest_Ir_site_before_it_was_emptied": {"height_A": 4.19, "neighbours_A": {"Ir": [2.68, 2.7, 2.7, 2.7, 2.7, 2.7, 2.71, 2.72, 2.72, 2.73, 2.75, 2.75]}, "next_atom_beyond_those_A": 3.76, "Voronoi_volume_A3": 14.1}, "nearest_atom_to_that_site_now_A": 2.57, "Au_to_that_A": 4.88, "over_the_lowest_form_eV": {"r²SCAN": 0.0}}, {"form": "B", "Au": {"height_A": 0.91, "neighbours_A": {"Ir": [2.75, 2.76, 2.78, 2.79, 2.81, 2.83, 2.87, 2.89, 2.92, 2.93]}, "next_atom_beyond_those_A": 3.26, "Voronoi_volume_A3": 17.6, "from_the_nearest_Ir_site_A": 0.18, "Bader_charge_e": -0.06}, "emptiest_Ir_site_before_it_was_emptied": {"height_A": 4.19, "neighbours_A": {"Ir": [2.68, 2.7, 2.7, 2.7, 2.7, 2.7, 2.71, 2.72, 2.72, 2.73, 2.75, 2.75]}, "next_atom_beyond_those_A": 3.76, "Voronoi_volume_A3": 14.1}, "nearest_atom_to_that_site_now_A": 2.58, "Au_to_that_A": 4.86, "over_the_lowest_form_eV": {"r²SCAN": 0.04}}, {"form": "C", "Au": {"height_A": 0.58, "neighbours_A": {"Ir": [2.72, 2.73, 2.75, 2.91, 2.94, 2.95, 2.96, 3.12, 3.14, 3.19, 3.2]}, "next_atom_beyond_those_A": 3.43, "Voronoi_volume_A3": 19.5, "from_the_nearest_Ir_site_A": 0.55, "Bader_charge_e": -0.05}, "emptiest_Ir_site_before_it_was_emptied": {"height_A": 0.59, "neighbours_A": {"Ir": [2.5, 2.63, 2.63, 2.64, 2.66, 2.77, 2.77, 2.78, 2.78]}, "next_atom_beyond_those_A": 3.26, "Voronoi_volume_A3": 15.4}, "nearest_atom_to_that_site_now_A": 2.32, "Au_to_that_A": 2.32, "over_the_lowest_form_eV": {"r²SCAN": 0.45}}, {"form": "D", "Au": {"height_A": 0.58, "neighbours_A": {"Ir": [2.55, 2.69, 2.71, 2.73, 2.73, 2.78, 2.85, 2.86, 3.25, 3.29]}, "next_atom_beyond_those_A": 3.77, "Voronoi_volume_A3": 18.4, "from_the_nearest_Ir_site_A": 0.06, "Bader_charge_e": -0.18}, "emptiest_Ir_site_before_it_was_emptied": {"height_A": 1.09, "neighbours_A": {"Ir": [2.72, 2.72, 2.72, 2.74, 2.74, 2.74, 2.77, 2.77, 2.78, 2.78]}, "next_atom_beyond_those_A": 3.46, "Voronoi_volume_A3": 16.6}, "nearest_atom_to_that_site_now_A": 2.69, "Au_to_that_A": 2.74, "over_the_lowest_form_eV": {"r²SCAN": 0.5}}, {"form": "E", "Au": {"height_A": 0.55, "neighbours_A": {"Ir": [2.68, 2.73, 2.75, 2.87, 2.9, 2.97, 3.04, 3.04, 3.06, 3.22, 3.29, 3.38]}, "next_atom_beyond_those_A": 3.41, "Voronoi_volume_A3": 19.4, "from_the_nearest_Ir_site_A": 0.76, "Bader_charge_e": -0.07}, "emptiest_Ir_site_before_it_was_emptied": {"height_A": 0.59, "neighbours_A": {"Ir": [2.5, 2.63, 2.63, 2.64, 2.66, 2.77, 2.77, 2.78, 2.78]}, "next_atom_beyond_those_A": 3.26, "Voronoi_volume_A3": 15.4}, "nearest_atom_to_that_site_now_A": 2.21, "Au_to_that_A": 2.21, "over_the_lowest_form_eV": {"r²SCAN": 0.54}}, {"form": "F", "Au": {"height_A": 0.51, "neighbours_A": {"Ir": [2.53, 2.67, 2.71, 2.74, 2.78, 2.81, 2.85, 2.89, 3.19, 3.29]}, "next_atom_beyond_those_A": 3.77, "Voronoi_volume_A3": 18.7, "from_the_nearest_Ir_site_A": 0.11, "Bader_charge_e": -0.17}, "emptiest_Ir_site_before_it_was_emptied": {"height_A": 1.09, "neighbours_A": {"Ir": [2.72, 2.72, 2.72, 2.74, 2.74, 2.74, 2.77, 2.77, 2.78, 2.78]}, "next_atom_beyond_those_A": 3.46, "Voronoi_volume_A3": 16.6}, "nearest_atom_to_that_site_now_A": 2.67, "Au_to_that_A": 2.69, "over_the_lowest_form_eV": {"r²SCAN": 0.61}}, {"form": "G", "Au": {"height_A": 0.56, "neighbours_A": {"Ir": [2.54, 2.69, 2.7, 2.7, 2.78, 2.79, 2.8, 2.85, 2.86, 3.16, 3.34]}, "next_atom_beyond_those_A": 3.74, "Voronoi_volume_A3": 16.3, "from_the_nearest_Ir_site_A": 0.07, "Bader_charge_e": -0.21}, "emptiest_Ir_site_before_it_was_emptied": {"height_A": 1.81, "neighbours_A": {"Ir": [2.5, 2.64, 2.65, 2.65, 2.67, 2.68, 2.71, 2.71, 2.74, 2.74]}, "next_atom_beyond_those_A": 3.69, "Voronoi_volume_A3": 14.9}, "nearest_atom_to_that_site_now_A": 2.28, "Au_to_that_A": 4.01, "over_the_lowest_form_eV": {"r²SCAN": 0.87}}, {"form": "H", "Au": {"height_A": 0.54, "neighbours_A": {"Ir": [2.53, 2.7, 2.71, 2.71, 2.78, 2.8, 2.82, 2.82, 2.87, 3.18, 3.26]}, "next_atom_beyond_those_A": 3.77, "Voronoi_volume_A3": 16.4, "from_the_nearest_Ir_site_A": 0.06, "Bader_charge_e": -0.2}, "emptiest_Ir_site_before_it_was_emptied": {"height_A": 0.59, "neighbours_A": {"Ir": [2.5, 2.63, 2.63, 2.64, 2.66, 2.77, 2.77, 2.78, 2.78]}, "next_atom_beyond_those_A": 3.26, "Voronoi_volume_A3": 15.4}, "nearest_atom_to_that_site_now_A": 1.9, "Au_to_that_A": 3.87, "host_atoms_well_off_their_sites": 1, "over_the_lowest_form_eV": {"r²SCAN": 1.8}}], "lowest_form_over_the_lowest_state_of_Au_here_eV": {"r²SCAN": 1.22, "PBEsol": 1.51, "RPBE": 1.19}, "main_hops": [{"hop": 1, "between_forms": ["D", "E"], "atoms_that_move_A": [["Au", 2.17]], "Au_at_the_top": {"height_A": 0.56, "neighbours_A": {"Ir": [2.55, 2.58, 2.63, 2.76, 2.77, 3.0, 3.12]}, "next_atom_beyond_those_A": 3.35, "Voronoi_volume_A3": 20.1, "Bader_charge_e": -0.11}, "top_over_its_two_ends_eV": {"r²SCAN": [0.3, 0.26]}, "top_over_the_lowest_form_eV": {"r²SCAN": 0.8}}, {"hop": 2, "between_forms": ["C", "F"], "atoms_that_move_A": [["Au", 2.23]], "Au_at_the_top": {"height_A": 0.17, "neighbours_A": {"Ir": [2.51, 2.59, 2.65, 2.79, 2.82, 2.99]}, "next_atom_beyond_those_A": 3.24, "Voronoi_volume_A3": 20.5, "Bader_charge_e": -0.09}, "top_over_its_two_ends_eV": {"r²SCAN": [0.39, 0.23]}, "top_over_the_lowest_form_eV": {"r²SCAN": 0.84}}, {"hop": 3, "between_forms": ["D", "G"], "atoms_that_move_A": [["Ir", 2.68]], "Ir_at_the_top": {"height_A": 1.35, "neighbours_A": {"Ir": [2.38, 2.51, 2.55, 2.71, 2.77, 2.81, 2.82]}, "next_atom_beyond_those_A": 3.3, "Voronoi_volume_A3": 18.3, "Bader_charge_e": 0.03}, "top_over_its_two_ends_eV": {"r²SCAN": [1.42, 1.06]}, "top_over_the_lowest_form_eV": {"r²SCAN": 1.92}}, {"hop": 4, "between_forms": ["H", "F"], "atoms_that_move_A": [["Ir", 1.92]], "Ir_at_the_top": {"height_A": 0.09, "neighbours_A": {"Ir": [2.43, 2.55, 2.59, 2.65, 2.91, 2.91], "Au": [3.01]}, "next_atom_beyond_those_A": 3.24, "Voronoi_volume_A3": 19.4, "Bader_charge_e": 0.03}, "top_over_its_two_ends_eV": {"r²SCAN": [0.18, 1.37]}, "top_over_the_lowest_form_eV": {"r²SCAN": 1.98}}], "lowest_route_along_[001]": {"hops_in_a_repeat": 6, "repeat_A": {"[001]": 3.85, "[1-30]": 0.0}, "highest_hop": 3, "migration_barrier_eV": {"r²SCAN": 1.92, "PBEsol": 1.9, "RPBE": 1.7}}, "lowest_route_along_[1-30]": {"hops_in_a_repeat": 16, "repeat_A": {"[001]": 0.0, "[1-30]": 6.08}, "highest_hop": 4, "migration_barrier_eV": {"r²SCAN": 1.98, "PBEsol": 1.91, "RPBE": 1.74}}}, {"defect": "Au as an interstitial, or on a site beside an interstitial Ir atom", "searched": {"PET-MAD": {"starts": 142, "forms": 112, "paths": 1395}, "r²SCAN": {"forms": 28, "paths": 21, "further_tops_looked_at": 17}}, "forms": [{"form": "A", "Au": {"height_A": 2.61, "neighbours_A": {"Ir": [2.77, 2.78, 2.78, 2.82, 2.82, 2.87, 2.87, 2.96, 2.99, 3.0, 3.04, 3.31, 3.31]}, "next_atom_beyond_those_A": 3.8, "Voronoi_volume_A3": 17.7, "from_the_nearest_Ir_site_A": 0.35, "Bader_charge_e": -0.04}, "Ir_atom_farthest_off_a_site": {"height_A": 1.15, "neighbours_A": {"Ir": [2.47, 2.54, 2.59, 2.61, 2.65, 2.73, 2.73, 2.81, 3.12], "Au": [2.87]}, "next_atom_beyond_those_A": 3.43, "Voronoi_volume_A3": 15.3, "from_the_nearest_Ir_site_A": 1.53}, "Au_to_that_A": 2.87, "host_atoms_well_off_their_sites": 4, "over_the_lowest_form_eV": {"r²SCAN": 0.0}}, {"form": "B", "Au": {"height_A": 0.88, "neighbours_A": {"Ir": [2.76, 2.77, 2.78, 2.82, 2.85, 2.86, 2.89, 2.89, 2.93, 3.02, 3.3, 3.42]}, "next_atom_beyond_those_A": 3.47, "Voronoi_volume_A3": 18.0, "from_the_nearest_Ir_site_A": 0.24, "Bader_charge_e": -0.05}, "Ir_atom_farthest_off_a_site": {"height_A": 1.23, "neighbours_A": {"Ir": [2.48, 2.53, 2.55, 2.55, 2.63, 2.67, 2.76, 2.86, 2.86]}, "next_atom_beyond_those_A": 3.19, "Voronoi_volume_A3": 15.2, "from_the_nearest_Ir_site_A": 1.48}, "Au_to_that_A": 4.55, "host_atoms_well_off_their_sites": 4, "over_the_lowest_form_eV": {"r²SCAN": 0.04}}, {"form": "C", "Au": {"height_A": 0.41, "neighbours_A": {"Ir": [2.77, 2.78, 2.78, 2.82, 2.82, 2.87, 2.87, 2.95, 3.0, 3.0, 3.04, 3.31, 3.31]}, "next_atom_beyond_those_A": 3.8, "Voronoi_volume_A3": 17.7, "from_the_nearest_Ir_site_A": 0.82, "Bader_charge_e": -0.04}, "Ir_atom_farthest_off_a_site": {"height_A": 1.16, "neighbours_A": {"Ir": [2.53, 2.6, 2.61, 2.64, 2.65, 2.66, 2.68, 2.69, 2.7, 2.84]}, "next_atom_beyond_those_A": 3.66, "Voronoi_volume_A3": 14.7, "from_the_nearest_Ir_site_A": 1.75}, "Au_to_that_A": 4.56, "host_atoms_well_off_their_sites": 8, "over_the_lowest_form_eV": {"r²SCAN": 0.05}}, {"form": "D", "Au": {"height_A": 1.22, "neighbours_A": {"Ir": [2.53, 2.58, 2.61, 2.63, 2.68, 2.7, 2.88, 2.97, 2.98, 3.18]}, "next_atom_beyond_those_A": 3.53, "Voronoi_volume_A3": 16.3, "from_the_nearest_Ir_site_A": 1.5, "Bader_charge_e": -0.15}, "Ir_atom_farthest_off_a_site": {"height_A": 1.17, "neighbours_A": {"Ir": [2.47, 2.56, 2.56, 2.59, 2.63, 2.76, 2.86, 3.05], "Au": [2.7]}, "next_atom_beyond_those_A": 3.14, "Voronoi_volume_A3": 15.5, "from_the_nearest_Ir_site_A": 1.53}, "Au_to_that_A": 2.7, "host_atoms_well_off_their_sites": 3, "over_the_lowest_form_eV": {"r²SCAN": 0.3}}, {"form": "E", "Au": {"height_A": 0.9, "neighbours_A": {"Ir": [2.47, 2.47, 2.54, 2.62, 2.63, 2.63, 2.67, 2.72]}, "next_atom_beyond_those_A": 3.28, "Voronoi_volume_A3": 14.9, "from_the_nearest_Ir_site_A": 1.55, "Bader_charge_e": -0.17}, "host_atoms_well_off_their_sites": 1, "over_the_lowest_form_eV": {"r²SCAN": 0.61}}, {"form": "F", "Au": {"height_A": 0.01, "neighbours_A": {"Ir": [2.6, 2.6, 2.69, 2.74, 2.79, 2.79, 2.81, 2.81, 2.85, 2.95]}, "next_atom_beyond_those_A": 3.54, "Voronoi_volume_A3": 16.8, "from_the_nearest_Ir_site_A": 1.29, "Bader_charge_e": -0.12}, "Ir_atom_farthest_off_a_site": {"height_A": 0.62, "neighbours_A": {"Ir": [2.36, 2.46, 2.46, 2.54, 2.62, 2.62], "Au": [2.69]}, "next_atom_beyond_those_A": 2.97, "Voronoi_volume_A3": 14.1, "from_the_nearest_Ir_site_A": 1.97}, "Au_to_that_A": 2.69, "host_atoms_well_off_their_sites": 2, "over_the_lowest_form_eV": {"r²SCAN": 0.92}}, {"form": "G", "Au": {"height_A": 1.73, "neighbours_A": {"Ir": [2.52, 2.56, 2.6, 2.63, 2.64, 2.69, 2.75, 2.83, 2.91, 3.1]}, "next_atom_beyond_those_A": 3.43, "Voronoi_volume_A3": 15.3, "from_the_nearest_Ir_site_A": 0.41, "Bader_charge_e": -0.14}, "Ir_atom_farthest_off_a_site": {"height_A": 0.23, "neighbours_A": {"Ir": [2.38, 2.54, 2.55, 2.58, 2.59, 2.6, 2.6, 2.74, 2.8, 3.0]}, "next_atom_beyond_those_A": 3.53, "Voronoi_volume_A3": 13.9, "from_the_nearest_Ir_site_A": 1.56}, "Au_to_that_A": 4.12, "host_atoms_well_off_their_sites": 2, "over_the_lowest_form_eV": {"r²SCAN": 1.05}}, {"form": "H", "Au": {"height_A": 1.73, "neighbours_A": {"Ir": [2.54, 2.57, 2.6, 2.63, 2.67, 2.71, 2.75, 2.81, 2.84, 3.06]}, "next_atom_beyond_those_A": 3.46, "Voronoi_volume_A3": 15.4, "from_the_nearest_Ir_site_A": 0.35, "Bader_charge_e": -0.14}, "Ir_atom_farthest_off_a_site": {"height_A": 0.3, "neighbours_A": {"Ir": [2.41, 2.54, 2.54, 2.56, 2.56, 2.63, 2.66, 2.84, 2.88, 2.91]}, "next_atom_beyond_those_A": 3.4, "Voronoi_volume_A3": 14.1, "from_the_nearest_Ir_site_A": 1.73}, "Au_to_that_A": 4.25, "host_atoms_well_off_their_sites": 3, "over_the_lowest_form_eV": {"r²SCAN": 1.07}}], "lowest_form_over_the_lowest_state_of_Au_here_eV": {"r²SCAN": 1.66, "PBEsol": 1.71, "RPBE": 1.5}, "main_hops": [{"hop": 1, "between_forms": ["one that isn't listed", "F"], "atoms_that_move_A": [["Ir", 1.44], ["Ir", 1.4], ["Ir", 1.33], ["Ir", 0.99]], "Ir_at_the_top": {"height_A": 1.18, "neighbours_A": {"Ir": [2.6, 2.68, 2.7, 2.7, 2.7, 2.71, 2.71, 2.71, 2.71, 2.74]}, "next_atom_beyond_those_A": 3.64, "Voronoi_volume_A3": 15.6, "Bader_charge_e": 0.01}, "top_over_the_lowest_form_eV": {"r²SCAN": 1.19}}, {"hop": 2, "between_forms": ["D", "F"], "atoms_that_move_A": [["Ir", 1.98], ["Au", 1.62], ["Ir", 1.47], ["Ir", 1.38]], "Au_at_the_top": {"height_A": 0.26, "neighbours_A": {"Ir": [2.54, 2.57, 2.57, 2.63, 2.63, 2.7, 2.71, 2.92, 2.92, 2.93]}, "next_atom_beyond_those_A": 3.41, "Voronoi_volume_A3": 15.3, "Bader_charge_e": -0.17}, "top_over_its_two_ends_eV": {"r²SCAN": [0.93, 0.31]}, "top_over_the_lowest_form_eV": {"r²SCAN": 1.24}}, {"hop": 3, "between_forms": ["E", "F"], "atoms_that_move_A": [["Ir", 1.91], ["Au", 1.21]], "Au_at_the_top": {"height_A": 0.25, "neighbours_A": {"Ir": [2.54, 2.56, 2.57, 2.63, 2.63, 2.7, 2.71, 2.92, 2.93, 2.93]}, "next_atom_beyond_those_A": 3.42, "Voronoi_volume_A3": 15.3, "Bader_charge_e": -0.17}, "top_over_its_two_ends_eV": {"r²SCAN": [0.63, 0.31]}, "top_over_the_lowest_form_eV": {"r²SCAN": 1.24}}, {"hop": 4, "between_forms": ["G", "H"], "atoms_that_move_A": [["Ir", 1.18]], "Ir_at_the_top": {"height_A": 0.52, "neighbours_A": {"Ir": [2.59, 2.59, 2.61, 2.71, 2.85, 2.87, 2.97, 2.99, 3.0, 3.04, 3.09, 3.13]}, "next_atom_beyond_those_A": 3.28, "Voronoi_volume_A3": 16.4, "Bader_charge_e": 0.01}, "top_over_its_two_ends_eV": {"r²SCAN": [0.28, 0.26]}, "top_over_the_lowest_form_eV": {"r²SCAN": 1.33}}], "lowest_route_along_[001]": {"hops_in_a_repeat": 10, "repeat_A": {"[001]": 3.85, "[1-30]": 0.0}, "highest_hop": 4, "migration_barrier_eV": {"r²SCAN": 1.33, "PBEsol": 1.24, "RPBE": 1.23}}, "lowest_route_along_[1-30]": {"hops_in_a_repeat": 12, "repeat_A": {"[001]": 0.0, "[1-30]": 6.08}, "highest_hop": 3, "migration_barrier_eV": {"r²SCAN": 1.24, "PBEsol": 1.23, "RPBE": 1.18}}}], "result": {"in the perfect crystal": {"carried_in_r²SCAN_by": "Au in place of Ir, with one Ir vacancy", "activation_energy_eV": {"r²SCAN": 3.96, "PBEsol": 4.34, "RPBE": 3.72}}, "along [001]": {"carried_in_r²SCAN_by": "Au as an interstitial, or on a site beside an interstitial Ir atom", "activation_energy_eV": {"r²SCAN": 2.98, "PBEsol": 2.95, "RPBE": 2.73}}, "along [1-30]": {"carried_in_r²SCAN_by": "Au as an interstitial, or on a site beside an interstitial Ir atom", "activation_energy_eV": {"r²SCAN": 2.89, "PBEsol": 2.94, "RPBE": 2.68}}, "segregation_energy_eV_negative_if_bound": {"r²SCAN": -1.04, "PBEsol": -1.0, "RPBE": -0.98}, "easiest_top_over_the_lowest_state_in_the_perfect_crystal_eV": {"r²SCAN": 1.86, "PBEsol": 1.94, "RPBE": 1.7}, "easiest_direction_less_the_perfect_crystal_eV": {"r²SCAN": -1.07, "PBEsol": -1.4, "RPBE": -1.04}, "agreement": "The methods agree on the sign. In r²SCAN, PBEsol and RPBE the activation energy is lower along the boundary. They span 0.36 eV, or 26% of the largest.", "with_the_segregation_energy_counted": {"about": "That difference plus the segregation energy is the change in the activation energy of the flux of Au, while it's dilute and in equilibrium with the perfect crystal. A strongly bound one soon fills its sites, and then gains less.", "easiest_direction_less_the_perfect_crystal_eV": {"r²SCAN": -2.11, "PBEsol": -2.4, "RPBE": -2.02}, "agreement": "The methods agree on the sign. In r²SCAN, PBEsol and RPBE that flux has a lower activation energy along the boundary. They span 0.38 eV, or 16% of the largest."}, "log10_rates": {"about": "The common logarithm of (kT/h) exp(−E/kT), per second, with that activation energy as E. The prefactor is assumed, and entropies and correlation are left out, so it may be off by a few powers of ten.", "at_100_C": {"easiest direction": {"r²SCAN": -26.1, "PBEsol": -26.8, "RPBE": -23.3, "spread": 3.5}, "perfect crystal": {"r²SCAN": -40.6, "PBEsol": -45.7, "RPBE": -37.4, "spread": 8.3}}, "at_400_C": {"easiest direction": {"r²SCAN": -8.5, "PBEsol": -8.9, "RPBE": -6.9, "spread": 2.0}, "perfect crystal": {"r²SCAN": -16.5, "PBEsol": -19.3, "RPBE": -14.7, "spread": 4.6}}}}, "structures": {"of": "Au as an interstitial, or on a site beside an interstitial Ir atom, at the boundary, relaxed in r²SCAN", "cell_A": [[7.69, 6.0794, 0.0], [-7.69, 6.0794, 0.0], [0.0, 0.0, 27.5599]], "boundary_at_z_A": 13.78, "symbols": "Ir Ir Ir Ir Ir Ir Ir Ir Ir Ir Ir Ir Ir Ir Ir Ir Ir Ir Ir Ir Ir Ir Ir Ir Ir Ir Ir Ir Ir Ir Ir Ir Ir Ir Ir Ir Ir Ir Ir Ir Ir Ir Ir Ir Ir Ir Ir Ir Ir Ir Ir Ir Ir Ir Ir Ir Ir Ir Ir Ir Ir Ir Ir Ir Ir Ir Ir Ir Ir Ir Ir Ir Ir Ir Ir Ir Ir Ir Ir Ir Ir Ir Ir Ir Ir Ir Ir Ir Ir Ir Ir Ir Ir Ir Ir Ir Ir Ir Ir Ir Ir Ir Ir Ir Ir Ir Ir Ir Ir Ir Ir Ir Ir Ir Ir Ir Ir Ir Ir Ir Ir Ir Ir Ir Ir Ir Ir Ir Ir Ir Ir Ir Ir Ir Ir Ir Ir Ir Ir Ir Ir Ir Ir Ir Ir Ir Ir Ir Ir Ir Ir Ir Ir Ir Ir Ir Ir Ir Ir Ir Ir Ir Ir Ir Ir Ir Ir Ir Ir Ir Ir Ir Ir Ir Ir Ir Au", "lowest_form_A": [[-0.96, 8.61, 0.59], [-2.88, 6.67, 1.09], [-0.96, 10.94, 1.81], [-0.96, 7.9, 25.75], [-2.88, 9.71, 26.47], [-0.96, 11.64, 26.97], [2.88, 2.53, 0.59], [0.96, 0.59, 1.09], [2.88, 4.87, 1.81], [2.88, 1.83, 25.75], [0.96, 3.63, 26.47], [2.88, 5.57, 26.97], [2.88, 8.61, 0.59], [0.96, 6.67, 1.09], [2.88, 10.94, 1.81], [2.88, 7.9, 25.75], [0.96, 9.71, 26.47], [2.88, 11.64, 26.97], [6.73, 8.61, 0.59], [4.81, 6.67, 1.09], [6.73, 10.94, 1.81], [6.73, 7.9, 25.75], [4.81, 9.71, 26.47], [6.73, 11.64, 26.97], [-2.88, 9.1, 2.31], [-0.96, 7.3, 2.9], [-2.88, 11.52, 3.54], [-0.96, 9.71, 4.17], [-2.88, 7.9, 4.74], [-0.95, 12.15, 5.34], [-2.88, 10.32, 5.96], [-0.97, 8.48, 6.58], [-2.88, 6.69, 7.17], [-0.96, 10.93, 7.74], [-2.89, 9.12, 8.4], [-0.96, 7.28, 9.01], [-2.89, 11.52, 9.53], [-0.92, 9.75, 10.14], [-1.52, 10.12, 12.63], [-0.96, 6.03, 11.44], [-0.96, 7.89, 13.85], [-2.89, 6.23, 13.24], [-2.89, 9.65, 14.63], [-0.97, 11.58, 14.88], [-2.89, 7.26, 15.62], [-0.9, 9.14, 16.2], [-2.89, 10.96, 16.81], [-0.96, 6.7, 17.37], [-2.88, 8.52, 18.01], [-0.96, 10.33, 18.6], [-2.89, 6.08, 19.16], [-0.96, 7.89, 19.79], [-2.88, 9.74, 20.42], [-0.96, 11.54, 21.01], [-2.88, 7.29, 21.6], [-0.96, 9.11, 22.22], [-2.88, 10.95, 22.83], [-0.96, 6.68, 23.38], [-2.88, 8.49, 24.03], [-0.96, 10.34, 24.66], [-2.88, 12.14, 25.26], [0.96, 3.02, 2.3], [2.88, 1.22, 2.9], [0.96, 5.45, 3.52], [2.88, 3.63, 4.17], [0.96, 1.82, 4.73], [2.87, 6.07, 5.34], [0.96, 4.25, 5.94], [2.89, 2.4, 6.58], [0.97, 0.61, 7.15], [2.88, 4.85, 7.75], [0.95, 3.02, 8.37], [2.88, 1.2, 9.01], [0.95, 5.45, 9.54], [2.84, 3.67, 10.13], [1.0, 1.77, 10.84], [2.87, -0.05, 11.44], [0.89, 4.2, 11.92], [2.88, 1.81, 13.85], [0.85, 0.39, 13.18], [0.89, 3.59, 14.38], [2.89, 5.5, 14.88], [0.93, 1.22, 15.58], [2.81, 3.06, 16.2], [0.96, 4.86, 16.75], [2.87, 0.62, 17.37], [0.93, 2.43, 18.01], [2.88, 4.25, 18.6], [0.94, -0.0, 19.18], [2.88, 1.81, 19.79], [0.96, 3.66, 20.41], [2.89, 5.46, 21.01], [0.96, 1.22, 21.61], [2.88, 3.03, 22.22], [0.96, 4.86, 22.82], [2.88, 0.6, 23.38], [0.96, 2.41, 24.03], [2.88, 4.26, 24.66], [0.96, 6.06, 25.26], [0.96, 9.1, 2.3], [2.88, 7.3, 2.9], [0.96, 11.53, 3.52], [2.89, 9.71, 4.16], [0.96, 7.9, 4.73], [2.89, 12.15, 5.34], [0.96, 10.33, 5.94], [2.87, 8.5, 6.55], [0.95, 6.69, 7.15], [2.89, 10.93, 7.77], [0.96, 9.1, 8.37], [2.87, 7.28, 8.95], [0.97, 11.53, 9.54], [2.88, 9.69, 10.18], [0.92, 7.85, 10.83], [2.87, 6.14, 11.31], [1.03, 10.28, 11.92], [2.88, 8.48, 12.64], [1.06, 6.47, 13.18], [1.02, 9.67, 14.38], [2.87, 11.52, 14.94], [0.98, 7.3, 15.58], [2.89, 9.11, 16.13], [0.95, 10.94, 16.75], [2.89, 6.69, 17.35], [0.98, 8.51, 18.01], [2.89, 10.33, 18.56], [0.98, 6.08, 19.18], [2.89, 7.9, 19.8], [0.96, 9.74, 20.41], [2.88, 11.53, 20.97], [0.96, 7.3, 21.61], [2.89, 9.11, 22.22], [0.96, 10.94, 22.82], [2.88, 6.68, 23.4], [0.96, 8.49, 24.03], [2.88, 10.34, 24.66], [0.96, 12.14, 25.26], [4.81, 9.1, 2.3], [6.73, 7.3, 2.9], [4.8, 11.53, 3.52], [6.72, 9.71, 4.16], [4.8, 7.9, 4.74], [6.72, 12.15, 5.34], [4.8, 10.33, 5.95], [6.74, 8.5, 6.55], [4.8, 6.71, 7.16], [6.72, 10.93, 7.77], [4.8, 9.12, 8.37], [6.74, 7.28, 8.95], [4.8, 11.55, 9.58], [6.73, 9.69, 10.18], [4.8, 7.82, 10.79], [6.74, 6.14, 11.32], [4.8, 10.21, 11.87], [6.73, 8.48, 12.64], [4.8, 6.45, 13.12], [4.8, 9.64, 14.34], [6.73, 11.52, 14.94], [4.8, 7.29, 15.56], [6.71, 9.11, 16.13], [4.8, 10.91, 16.74], [6.72, 6.69, 17.35], [4.8, 8.5, 17.98], [6.72, 10.33, 18.56], [4.8, 6.08, 19.21], [6.72, 7.9, 19.8], [4.8, 9.74, 20.4], [6.73, 11.53, 20.97], [4.81, 7.31, 21.62], [6.73, 9.11, 22.22], [4.81, 10.94, 22.82], [6.73, 6.68, 23.4], [4.81, 8.49, 24.04], [6.73, 10.34, 24.66], [4.81, 12.14, 25.25], [-4.25, 10.12, 12.63], [-2.89, 8.07, 11.16]], "top_of_the_easiest_route_A": [[-0.96, 8.61, 0.59], [-2.88, 6.67, 1.09], [-0.96, 10.94, 1.81], [-0.96, 7.9, 25.75], [-2.88, 9.71, 26.47], [-0.96, 11.64, 26.97], [2.88, 2.53, 0.59], [0.96, 0.59, 1.09], [2.88, 4.87, 1.81], [2.88, 1.83, 25.75], [0.96, 3.63, 26.47], [2.88, 5.57, 26.97], [2.88, 8.61, 0.59], [0.96, 6.67, 1.09], [2.88, 10.94, 1.81], [2.88, 7.9, 25.75], [0.96, 9.71, 26.47], [2.88, 11.64, 26.97], [6.73, 8.61, 0.59], [4.81, 6.67, 1.09], [6.73, 10.94, 1.81], [6.73, 7.9, 25.75], [4.81, 9.71, 26.47], [6.73, 11.64, 26.97], [-2.88, 9.09, 2.31], [-0.96, 7.29, 2.9], [-2.88, 11.52, 3.53], [-0.96, 9.7, 4.17], [-2.89, 7.88, 4.74], [-0.96, 12.13, 5.33], [-2.88, 10.31, 5.96], [-0.97, 8.47, 6.57], [-2.89, 6.67, 7.15], [-0.95, 10.9, 7.77], [-2.89, 9.08, 8.4], [-0.97, 7.25, 8.98], [-2.89, 11.51, 9.54], [-0.94, 9.68, 10.17], [-2.9, 7.84, 10.84], [-0.98, 6.02, 11.36], [-2.77, 10.26, 11.9], [-0.95, 8.43, 12.6], [-2.77, 6.42, 13.18], [-2.6, 9.55, 14.35], [-0.95, 11.58, 14.94], [-2.91, 7.3, 15.58], [-0.96, 9.22, 16.21], [-2.94, 11.01, 16.68], [-1.01, 6.72, 17.37], [-2.91, 8.56, 17.98], [-0.98, 10.38, 18.58], [-2.9, 6.1, 19.18], [-0.98, 7.92, 19.78], [-2.89, 9.76, 20.4], [-0.97, 11.56, 20.98], [-2.88, 7.31, 21.6], [-0.97, 9.13, 22.22], [-2.89, 10.96, 22.82], [-0.96, 6.69, 23.39], [-2.88, 8.5, 24.03], [-0.96, 10.35, 24.66], [-2.88, 12.14, 25.25], [0.96, 3.01, 2.31], [2.88, 1.21, 2.9], [0.96, 5.44, 3.53], [2.88, 3.62, 4.18], [0.96, 1.81, 4.74], [2.88, 6.04, 5.35], [0.96, 4.23, 5.96], [2.88, 2.38, 6.59], [0.96, 0.59, 7.15], [2.88, 4.82, 7.75], [0.96, 3.0, 8.4], [2.88, 1.18, 9.03], [0.97, 5.43, 9.54], [2.88, 3.62, 10.22], [0.97, 1.77, 10.84], [2.88, -0.01, 11.45], [0.84, 4.18, 11.9], [2.88, 1.79, 13.8], [0.84, 0.34, 13.18], [0.68, 3.47, 14.35], [2.88, 6.66, 14.84], [0.97, 1.22, 15.58], [2.88, 3.12, 16.11], [1.01, 4.94, 16.68], [2.88, 0.63, 17.36], [0.98, 2.48, 17.98], [2.88, 4.28, 18.55], [0.98, 0.03, 19.18], [2.88, 1.84, 19.78], [0.96, 3.68, 20.4], [2.88, 5.48, 20.99], [0.96, 1.23, 21.61], [2.88, 3.05, 22.22], [0.97, 4.88, 22.82], [2.88, 0.61, 23.39], [0.96, 2.42, 24.03], [2.88, 4.27, 24.66], [0.96, 6.06, 25.25], [0.96, 9.09, 2.3], [2.88, 7.29, 2.91], [0.96, 11.52, 3.52], [2.88, 9.7, 4.16], [0.96, 7.88, 4.73], [2.88, 12.13, 5.34], [0.96, 10.31, 5.95], [2.88, 8.47, 6.55], [0.94, 6.67, 7.15], [2.88, 10.9, 7.76], [0.97, 9.08, 8.36], [2.88, 7.25, 8.97], [0.99, 11.51, 9.56], [2.88, 9.68, 10.2], [0.97, 7.83, 10.8], [2.88, 6.07, 11.34], [0.96, 10.24, 11.92], [2.88, 8.46, 12.73], [0.86, 6.57, 13.15], [0.94, 9.69, 14.37], [2.88, 11.53, 14.9], [0.67, 7.39, 15.57], [2.88, 9.13, 16.13], [0.98, 10.94, 16.75], [2.88, 6.73, 17.44], [0.97, 8.54, 18.01], [2.88, 10.35, 18.57], [0.98, 6.11, 19.18], [2.88, 7.94, 19.82], [0.94, 9.77, 20.4], [2.88, 11.55, 21.0], [0.95, 7.32, 21.6], [2.88, 9.13, 22.23], [0.96, 10.96, 22.82], [2.88, 6.69, 23.39], [0.96, 8.5, 24.03], [2.88, 10.35, 24.66], [0.96, 12.14, 25.26], [4.81, 9.09, 2.3], [6.73, 7.3, 2.9], [4.8, 11.52, 3.52], [6.73, 9.7, 4.17], [4.81, 7.88, 4.73], [6.72, 12.13, 5.33], [4.8, 10.31, 5.95], [6.73, 8.47, 6.57], [4.82, 6.67, 7.15], [6.72, 10.9, 7.77], [4.79, 9.08, 8.36], [6.74, 7.25, 8.98], [4.77, 11.51, 9.56], [6.7, 9.68, 10.17], [4.79, 7.83, 10.8], [6.74, 6.02, 11.36], [4.79, 10.24, 11.92], [6.71, 8.43, 12.6], [4.9, 6.57, 13.15], [4.83, 9.68, 14.37], [6.71, 11.58, 14.95], [5.09, 7.38, 15.58], [6.72, 9.22, 16.21], [4.78, 10.94, 16.75], [6.77, 6.72, 17.38], [4.8, 8.54, 18.01], [6.74, 10.38, 18.58], [4.79, 6.11, 19.17], [6.74, 7.92, 19.78], [4.82, 9.77, 20.41], [6.74, 11.56, 20.98], [4.81, 7.32, 21.6], [6.73, 9.13, 22.22], [4.81, 10.96, 22.82], [6.73, 6.69, 23.39], [4.81, 8.5, 24.03], [6.73, 10.35, 24.66], [4.81, 12.14, 25.26], [2.88, 4.49, 13.53]]}, "run_times": ["search for forms and paths on the learned potential PET-MAD, 29 runs (107 to 177 atoms): 2 to 2,593 s each on 8 vCPUs (AMD EPYC, AMD EPYC 9755, Intel Xeon).", "search for forms and paths on the learned potential PET-MAD, 3 runs (175 to 177 atoms): 54 to 10,938 s each on 16 vCPUs (AMD EPYC, AMD EPYC 9755).", "force constants on the learned potential PET-MAD, from which DFT's optimiser starts, 27 runs (175 to 177 atoms): 50 to 711 s each on 8 vCPUs (AMD EPYC, AMD EPYC 9755, Intel Xeon).", "r²SCAN relaxations of forms, paths and saddles in the DFT code, 36 runs (175 to 177 atoms): 21 to 231 s each on one H100.", "r²SCAN single point, with a search for lower electronic states, in the DFT code, 30 runs (107 to 177 atoms): 41 to 89 s each on one H100.", "PBEsol stresses of the perfect crystal, for its lattice, in the DFT code (1 atoms): 5 s on 16 vCPUs (AMD EPYC).", "PBEsol single point, with a search for lower electronic states, in the DFT code, 10 runs (175 to 177 atoms): 27 to 34 s each on one H100.", "RPBE stresses of the perfect crystal, for its lattice, in the DFT code (1 atoms): 5 s on 16 vCPUs (AMD EPYC).", "RPBE single point, with a search for lower electronic states, in the DFT code, 10 runs (175 to 177 atoms): 28 to 42 s each on one H100.", "r²SCAN single point, with a search for lower electronic states, in the DFT code, 2 runs (108 to 176 atoms): 49 to 62 s each on one H200.", "PBEsol single point, with a search for lower electronic states, in the DFT code (176 atoms): 26 s on one H200.", "RPBE single point, with a search for lower electronic states, in the DFT code (176 atoms): 26 s on one H200.", "r²SCAN relaxations of forms, paths and saddles in the DFT code, 5 runs (107 to 108 atoms): 367 to 997 s each on 8 vCPUs (AMD EPYC 9755).", "PBEsol single point, with a search for lower electronic states, in the DFT code, 4 runs (107 to 108 atoms): 212 to 234 s each on 8 vCPUs (AMD EPYC, AMD EPYC 9755).", "RPBE single point, with a search for lower electronic states, in the DFT code, 4 runs (107 to 108 atoms): 230 to 609 s each on 8 vCPUs (AMD EPYC, AMD EPYC 9755)."]}